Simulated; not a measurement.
{"formula": "ZnTa2O6", "space_group": "P321", "property": "lattice thermal conductivity", "of": {"temperature_K": 300}, "method": {"name": "the phonons' Boltzmann equation with three-phonon, four-phonon and isotope scattering, and wave-like tunnelling between branches, on forces from r²SCAN", "program": "The DFT code, phono3py 4.13 and FourPhonon 1.3, with our own scripts for the force constants", "known_error": "In our test of r²SCAN near 300 K on 44 crystals that are bonded in three dimensions, it lay typically 13% above single crystals' measured values and 50% above polycrystals', and one in ten was off by a factor of 2."}, "notes": ["The crystal is taken as perfectly ordered, and any mixing of its elements on one kind of site, as in a solid solution, would usually lower the conductivity, and greatly if their masses differ widely.", "The conductivity is a mean over directions, for the perfect lattice as it is at 0 K, whether or not that survives to this temperature.", "The force constants were fitted to the forces in 52 randomly displaced supercells, with Born charges found by perturbation theory with r²SCAN.", "The strongest bonds set the cubic forces' share, which says little of a loosely held atom.", "The carriers' medians are weighted by the heat that each mode carries, and that of the free path needn't be the product of the other two. These medians follow whichever modes still carry the heat, so more scattering can raise them.", "Branches are counted from the lowest at each wavevector.", "The phonons' mesh has 225 wavevectors, and a listed mode's share of the heat is that of all its equivalent wavevectors together. The modes nearest Γ also stand for the longer waves that the mesh misses, so their shares, and those of the lowest frequencies, depend on the mesh.", "Tunnelling between branches is in the conductivity, and is left out of the shares of the heat and of the medians.", "An element's sites are numbered in the order in which the structure lists them.", "Wavevectors q are in the reciprocal axes of the conventional cell.", "The values leave out spin–orbit coupling.", "The remaining notes are on the crystal's structure and ground state.", "In a wide-gap oxide of Ti, V, Nb, Ta, Mo or W, the gap in r²SCAN is typically 0 to 15% below the measured edge of absorption, by our tests."], "values": {"conductivity_W_per_m_K": 5.0, "conductivity_by_axis_W_per_m_K": {"a": 4.5, "b": 4.5, "c": 6.1}, "isotopically_pure_conductivity_W_per_m_K": 5.0, "conductivity_in_100_nm_grains_W_per_m_K": 3.3, "conductivity_by_axis_within_one_100_nm_grain_W_per_m_K": {"a": 3.0, "b": 3.0, "c": 4.0}, "frequency_below_which_heat_is_carried_in_100_nm_grains_cm-1": {"50%": 70, "90%": 236}, "percent_of_heat_by_the_lowest_three_branches_in_100_nm_grains": 60, "lattice_thermal_diffusivity_mm2_per_s": 1.8, "isochoric_heat_capacity_MJ_per_m3_K": 2.84, "heat_carriers": {"median_free_path_nm": 49, "median_speed_km_per_s": 2.9, "median_lifetime_ps": 16, "percent_of_heat_capacity_that_carries_half_the_heat": 0.34}, "frequency_below_which_heat_is_carried_cm-1": {"50%": 53, "90%": 169}, "percent_of_heat_by_frequency_cm-1": {"0 to 50": 34, "50 to 100": 47, "100 to 150": 7, "150 to 200": 4, "200 to 250": 2, "250 to 300": 2, "over 300": 4}, "percent_of_heat_by_branch": {"1": 29, "2": 20, "3": 25, "4": 2, "5": 3, "6": 1, "7 to 81": 19}, "modes_that_carry_the_most_heat": [{"branch": 3, "at": "q = (1/5, 0, 0)", "equivalent_wavevectors": 6, "frequency_cm-1": 53, "speed_km_per_s": 5.8, "lifetime_ps": 20, "percent_of_heat": 10.3}, {"branch": 3, "at": "q = (0, 0, 1/9)", "equivalent_wavevectors": 2, "frequency_cm-1": 50, "speed_km_per_s": 6.0, "lifetime_ps": 41, "percent_of_heat": 7.9}, {"branch": 1, "at": "q = (1/5, 0, 0)", "equivalent_wavevectors": 6, "frequency_cm-1": 28, "speed_km_per_s": 3.0, "lifetime_ps": 53, "percent_of_heat": 7.6}, {"branch": 1, "at": "q = (0, 1/5, 1/9)", "equivalent_wavevectors": 6, "frequency_cm-1": 36, "speed_km_per_s": 2.7, "lifetime_ps": 58, "percent_of_heat": 5.8}, {"branch": 1, "at": "q = (1/5, 0, 1/9)", "equivalent_wavevectors": 6, "frequency_cm-1": 35, "speed_km_per_s": 2.7, "lifetime_ps": 59, "percent_of_heat": 5.8}, {"branch": 2, "at": "q = (1/5, 0, 0)", "equivalent_wavevectors": 6, "frequency_cm-1": 31, "speed_km_per_s": 3.4, "lifetime_ps": 26, "percent_of_heat": 4.7}, {"branch": 2, "at": "q = (0, 1/5, 1/9)", "equivalent_wavevectors": 6, "frequency_cm-1": 41, "speed_km_per_s": 3.2, "lifetime_ps": 23, "percent_of_heat": 3.2}, {"branch": 3, "at": "q = (1/5, 0, 1/9)", "equivalent_wavevectors": 6, "frequency_cm-1": 75, "speed_km_per_s": 5.3, "lifetime_ps": 8.6, "percent_of_heat": 3.2}], "heat_capacity_weighted_anharmonic_linewidth_percent_of_frequency": 2.6, "cubic_forces_at_classical_thermal_displacements_percent_of_harmonic": 15, "four_phonon_percent_of_heat_carrying_phonons_scattering": 6, "tunnelling_percent_of_conductivity": 15}, "structure": {"cell": {"a": 8.702, "c": 4.572}, "sites": [["Zn", "1a", 0, 0, 0], ["Zn", "2d", "1/3", "2/3", 0.4902], ["Ta", "3e", 0.6371, 0, 0], ["Ta", "3f", 0.3027, 0, 0.5], ["O", "6g", 0.0995, 0.541, 0.7392], ["O", "6g", 0.111, 0.8786, 0.7624], ["O", "6g", 0.2105, 0.7805, 0.2557]], "relaxed_in": "r²SCAN", "starting_structure": "a calculated one from the Alexandria database"}, "ground_state": {"method": "r²SCAN", "program": "dft", "energy_above_hull_meV_per_atom": 17, "magnetic_order": "none"}, "notes_on_the_results": {"notes": ["The conductivity would be 5% higher without four-phonon scattering, and unchanged in the relaxation-time approximation.", "Our own correction for the longest sound waves, which phono3py's mesh samples poorly, gives 19% of the conductivity.", "The grains' walls are taken to scatter every phonon. The conductivity in grains includes 0.77 W/(m K) of tunnelling, which was calculated again with the walls' scattering added to the modes' widths. The values by axis within one grain include tunnelling.", "Tunnelling isn't calculated again for the mean values without four-phonon scattering and with one isotope of each element, but is held at 0.77 W/(m K).", "By the fitted force constants, the lowest optical mode at Γ is 73 cm⁻¹, moving the atoms mostly perpendicular to c, with 95% of its kinetic energy on Ta (51% on Ta1 and 44% on Ta2); and the lowest mode of the waves that double the cell, at M, is 60 cm⁻¹, moving the atoms mostly perpendicular to c, with 85% of its kinetic energy on Ta (43% on Ta1 and 42% on Ta2). A mode can be low because its atoms are heavy, so these shares needn't show which atom is held most loosely.", "A separate calculation of its harmonic spectrum, by frozen waves, found no imaginary mode at its own wavevectors.", "The remaining notes are on the crystal's structure and ground state.", "The crystal lies 17 meV per atom above another structure of this formula, a measured one (COD 2002311) in space group Pbcn."]}, "run_times": {"this_property": ["Drawing of randomly displaced supercells: 3 s on 4 vCPUs (Intel Xeon).", "r²SCAN single point, 56 runs: from 6 s (81 atoms, 4 k-points) to 41 s (135 atoms, 2×2×2 k-mesh) on 16 vCPUs (AMD EPYC), summing to 16 min.", "r²SCAN DFPT permittivity and Born charges with their ground state (27 atoms, 36 k-points, further k-points of its own for the field's response): 20 s on 16 vCPUs (AMD EPYC).", "phono3py and FourPhonon, phonon Boltzmann transport with three-phonon scattering and randomly sampled four-phonon processes, after a fit of force constants to given forces (27 atoms, 225 three-phonon q-points): 5.5 min on 16 vCPUs (AMD EPYC).", "Together these used 5.7 vCPU-hours."]}}